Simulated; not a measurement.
{"formula": "Ta2Ni", "space_group": "I4/mcm", "property": "phonon-limited electrical resistivity", "method": {"name": "Harmonic phonons and their coupling to the electrons by linear response in PBEsol, with spin–orbit coupling, and then the Boltzmann equation, whose result our own script scales to the converged plasma energy", "program": "dft", "known_error": "In our tests on 16 heavy metals it gave 0.6 to 1.3 times the measured resistivities, and typically 0.85 times."}, "notes": ["The mesh of phonons stands for a supercell 14 Å wide. The electrons' smearing of 0.4 eV, with which the phonons were calculated, can hide a weak charge-density wave. For the sums over the Fermi surface, the phonons and their coupling were interpolated onto a much denser mesh.", "The resistivity that is given without an axis is the inverse of the conductivity's mean over directions, the mean free path is a mean too, and the plasma energy a root mean square.", "Spin fluctuations are left out, and if they are strong here they would add to the resistivity.", "In our tests on 19 superconductors, which were without spin–orbit coupling, λ in PBEsol missed the value inferred from experiment by a factor of 1.4 on average.", "It's in PBEsol since the DFT code's linear response in r²SCAN doesn't take spin–orbit coupling."], "caution": "Some of these results are doubtful; see the notes after them.", "structure": {"cell": {"a": 6.189, "c": 4.842}, "sites": [["Ta", "8h", 0.159, 0.659, 0], ["Ni", "4a", 0, 0, 0.25]], "relaxed_in": "r²SCAN", "starting_structure": "a measured one from the Crystallography Open Database"}, "values": {"resistivity_300K_microohm_cm": 53, "resistivity_by_axis_300K_microohm_cm": {"a": 64, "c": 39}, "resistivity_rise_300K_percent_per_K": 0.36, "resistivity_77K_microohm_cm": 9.0, "resistivity_of_8nm_wire_along_best_of_three_axes_300K_microohm_cm": 46, "current_weighted_mean_free_path_300K_nm": 2.3, "drude_lifetime_300K_fs": 6.8, "electronic_thermal_conductivity_by_wiedemann_franz_300K_W_per_m_K": 14, "plasma_energy_eV": 3.7, "plasma_energy_by_axis_eV": {"a": 3.4, "c": 4.2}, "root_mean_square_fermi_speed_1e6_m_per_s": 0.27, "states_of_both_spins_at_fermi_level_per_eV_per_atom": 1.08, "electron_phonon_coupling_lambda": 0.62, "transport_electron_phonon_coupling": 0.64, "phonon_energy_below_which_half_of_the_transport_coupling_lies_meV": 14, "phonon_energy_below_which_half_of_the_resistivity_at_77K_lies_meV": 13}, "ground_state": {"method": "r²SCAN", "program": "dft", "energy_above_hull_meV_per_atom": 0, "magnetic_order": "none"}, "notes_on_the_results": {"notes": ["The values aren't for the structure given, but for the one to which it relaxes again in PBEsol without spin–orbit coupling, where its volume is 1.6% smaller.", "The density of states is averaged over much less than 0.1 eV, and a mean over that range differs from it.", "In μΩ cm, the resistivity is 1207 times the transport coupling, λ_tr, over the square of the plasma energy in eV, times 0.96 for how fully 300 K excites the phonons, and times 0.98 for the rest: the current favours the states that scatter least, and the bands change within kT of the Fermi level. The rise with temperature and the value at 77 K are by Ziman's formula, which at 77 K lay 10 to 80% above the full Boltzmann equation in our tests.", "The mean free path is so short that a real crystal's resistivity would begin to saturate, below the value given. The wire is a square one along c, the best of three directions at right angles, whose walls scatter every electron diffusely. Wires in other directions may differ: in our two tests on cubic metals, they gave up to 7% more in NiAl, and about twice as much in ReO₃.", "The mean free path isn't scaled to the converged plasma energy, and its convergence with the mesh for the Fermi surface wasn't checked. With an eighth of the points on the mesh for the Fermi surface, the resistivity comes out 2% lower, and changes by up to 2% along single directions, and the wire's differs by 22%. The full mesh's density of states is within 3% of the converged one. There were 2 runs, in which the phonons' mesh, the k-points and the Fermi surface's mesh stood for supercells of the following widths. At 14, 29 and 87 Å, the Fermi surface wasn't well resolved, and λ was 0.67. The run at 14, 29 and 115 Å gave this result. The phonons' own mesh wasn't refined. The phonons were calculated directly at none of the wavevectors that would double the primitive cell, so an instability there could be missed."]}, "run_times": {"this_property": ["PBEsol single point, 2 runs (6 atoms): 5 s (96 k-points) and 8 s (10×10×10 k-mesh) on 4 vCPUs (AMD EPYC).", "PBEsol relaxation (6 atoms, 8×8×8 k-mesh, 6 steps): 9 s on 4 vCPUs (AMD EPYC).", "PBEsol+SOC DFPT electron–phonon coupling with its ground state, Boltzmann resistivity and Eliashberg equations, 2 runs (6 atoms, 6×6×6 k-mesh, 3×3×3 q-mesh): 2.1 h (24×24×24 fine k- and q-mesh) and 2.1 h (18×18×18 fine k- and q-mesh) on 60 vCPUs (AMD EPYC).", "Together these used 253 vCPU-hours."]}}